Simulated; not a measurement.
{"formula": "BaWO4", "space_group": "I4_1/a", "property": "effective masses", "method": {"name": "r²SCAN without spin–orbit coupling or phonons, as the bare bands' conductivity masses, averaged over each edge's carriers at 300 K", "program": "The DFT code and BoltzTraP2 26.3.1"}, "notes": ["A carrier's mass is the harmonic mean over directions.", "The distance to the next band is the least at one k-point, among the states within 0.1 eV of the edge.", "Spin–orbit coupling on its heavy atoms can change the masses markedly.", "Coordinates of k are in the reciprocal axes of the conventional cell.", "The remaining notes are on the crystal's structure and ground state.", "In a wide-gap oxide of Ti, V, Nb, Ta, Mo or W, the gap in r²SCAN is typically 0 to 15% below the measured edge of absorption, by our tests."], "caution": "Some of these results are doubtful; see the notes after them.", "values": {"electron_mass_mₑ": 2.6, "electron_masses_by_direction_mₑ": {"in the ab plane": 1.9, "along c": 9.1}, "electron_density_of_states_mass_mₑ": 4.5, "effective_density_of_conduction_states_at_300_K_per_cm3": 2.4e+20, "conduction_bottom_at": "zone-boundary point k = (0, 0, 1)", "distance_to_the_next_conduction_band_eV": 0.0, "hole_mass_mₑ": 4.6, "hole_masses_by_direction_mₑ": {"in the ab plane": 3.7, "along c": 9.4}, "hole_density_of_states_mass_mₑ": 9.3, "effective_density_of_valence_states_at_300_K_per_cm3": 7.1e+20, "valence_top_at": "Γ", "distance_to_the_next_valence_band_eV": 0.0}, "structure": {"origin_choice": 2, "cell": {"a": 5.644, "c": 12.683}, "sites": [["Ba", "4a", 0, 0.25, 0.125], ["W", "4b", 0, 0.25, 0.625], ["O", "16f", 0.125, 0.0197, 0.7036]], "relaxed_in": "r²SCAN", "starting_structure": "a calculated one from the Materials Project"}, "ground_state": {"method": "r²SCAN", "program": "dft", "energy_above_hull_meV_per_atom": 0, "magnetic_order": "none"}, "notes_on_the_results": {"notes": ["Two bands meet at the conduction bottom.", "Two bands meet at the valence top.", "The remaining notes are on the crystal's structure and ground state.", "The crystal's relaxation began in space group C2/c with 12 atoms in the primitive cell, and ended within 0.03 Å of the higher symmetry of space group I4_1/a."], "on_the_method": {"known_error": "We have no test on bands as narrow as its holes', whose masses depend strongly on the functional, and whose real carriers often hop as small polarons, while in our tests the electrons' masses of 12 semiconductors were 8% off HSE06's."}}, "run_times": {"this_property": ["r²SCAN single point with band energies, 5 runs (12 atoms, 45 k-points): from 6 s (bands at 84 k-points) to 15 s (bands at 320 k-points) on 16 vCPUs, summing to 52 s.", "r²SCAN single point with band energies, 2 runs (12 atoms, 45 k-points): 6 s (bands at 1 k-point) and 7 s (bands at 10 k-points) on 4 vCPUs (AMD EPYC).", "BoltzTraP2, band interpolation and Boltzmann transport (12 atoms, 10 bands, 613 irreducible k-points): 32 s on 4 vCPUs (AMD EPYC).", "Together these used 17 vCPU-minutes."]}}